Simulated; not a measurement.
{"formula": "HfGe2", "space_group": "Cmcm", "property": "phonon-limited electrical resistivity", "method": {"name": "Harmonic phonons and their coupling to the electrons by linear response in r²SCAN, without spin–orbit coupling, and then the Boltzmann equation, whose result our own script scales to the converged plasma energy", "program": "dft", "known_error": "In our tests it gave 0.35 to 1.6 times the measured resistivities of 37 compounds, and typically 0.85 times."}, "notes": ["The mesh of phonons stands for a supercell 11 Å wide. The electrons' smearing of 0.4 eV, with which the phonons were calculated, can hide a weak charge-density wave. For the sums over the Fermi surface, the phonons and their coupling were interpolated onto a much denser mesh.", "The resistivity that is given without an axis is the inverse of the conductivity's mean over directions, the mean free path is a mean too, and the plasma energy a root mean square.", "In our tests on 20 superconductors, λ in r²SCAN was typically 1.5 times the value inferred from experiment."], "caution": "Some of these results are doubtful; see the notes after them.", "structure": {"cell": {"a": 3.788, "b": 15.046, "c": 3.747}, "sites": [["Hf", "4c", 0, 0.1065, 0.25], ["Ge", "4c", 0, 0.4409, 0.25], ["Ge", "4c", 0, 0.7499, 0.25]], "relaxed_in": "r²SCAN", "starting_structure": "a measured one from the Crystallography Open Database"}, "values": {"resistivity_300K_microohm_cm": 26, "resistivity_by_axis_300K_microohm_cm": {"a": 20, "b": 65, "c": 19}, "resistivity_rise_300K_percent_per_K": 0.36, "resistivity_77K_microohm_cm": 4.0, "resistivity_of_8nm_wire_along_best_of_three_axes_300K_microohm_cm": 38, "current_weighted_mean_free_path_300K_nm": 9.6, "drude_lifetime_300K_fs": 12, "electronic_thermal_conductivity_by_wiedemann_franz_300K_W_per_m_K": 28, "plasma_energy_eV": 3.9, "plasma_energy_by_axis_eV": {"a": 4.4, "b": 2.5, "c": 4.5}, "root_mean_square_fermi_speed_1e6_m_per_s": 0.63, "states_of_both_spins_at_fermi_level_per_eV_per_atom": 0.26, "electron_phonon_coupling_lambda": 0.34, "transport_electron_phonon_coupling": 0.34, "phonon_energy_below_which_half_of_the_transport_coupling_lies_meV": 16, "phonon_energy_below_which_half_of_the_resistivity_at_77K_lies_meV": 14}, "measured": ["Measured: resistivity 170 μΩ cm (polycrystal, 293 K, four-probe).", "Measured: resistivity 58.7 μΩ cm."], "ground_state": {"method": "r²SCAN", "program": "dft", "energy_above_hull_meV_per_atom": 0, "magnetic_order": "none"}, "notes_on_the_results": {"notes": ["In μΩ cm, the resistivity is 1207 times the transport coupling, λ_tr, over the square of the plasma energy in eV, times 0.96 for how fully 300 K excites the phonons, and times 1.00 for the rest: the current favours the states that scatter least, and the bands change within kT of the Fermi level. The rise with temperature and the value at 77 K are by Ziman's formula, which at 77 K lay 10 to 80% above the full Boltzmann equation in our tests.", "The wire is a square one along c, the best of three directions at right angles, whose walls scatter every electron diffusely. Wires in other directions may differ: in our two tests on cubic metals, they gave up to 7% more in NiAl, and about twice as much in ReO₃.", "The mean free path isn't scaled to the converged plasma energy, and its convergence with the mesh for the Fermi surface wasn't checked. With an eighth of the points on the mesh for the Fermi surface, the resistivity comes out 6% lower, and changes by up to 6% along single directions, and the wire's differs by 5%. That is usually mostly the coarser mesh's own error, and no error bar. The full mesh's density of states is within 3% of the converged one. The phonons' own mesh wasn't refined. The phonons were calculated directly at none of the wavevectors that would double the primitive cell, so an instability there could be missed."]}, "run_times": {"this_property": ["r²SCAN single point, 2 runs (6 atoms): 8 s (100 k-points) and 14 s (800 k-points) on 4 vCPUs.", "r²SCAN relaxation (6 atoms, 384 k-points, 4 steps): 18 s on 4 vCPUs (Intel Xeon Platinum 8488C).", "r²SCAN DFPT electron–phonon coupling with its ground state, Boltzmann resistivity and Eliashberg equations (6 atoms, 405 k-points, 15-point q-mesh, 7,680-point fine k- and q-mesh): 91 min on 60 vCPUs (Intel Xeon).", "Together these used 91 vCPU-hours."]}}